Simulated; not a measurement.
{"formula": "C7H3BaNO4", "space_group": "C2/c", "property": "effective masses", "method": {"name": "r²SCAN+rVV10 without spin–orbit coupling or phonons, as the bare bands' conductivity masses, averaged over each edge's carriers at 300 K", "program": "The DFT code and BoltzTraP2 26.3.1"}, "notes": ["A carrier's mass is the harmonic mean over directions.", "The distance to the next band is the least at one k-point, among the states within 0.1 eV of the edge.", "A density-of-states mass gives the effective density of states at 300 K, and can lie under the conductivity mass where a band isn't parabolic.", "Values are capped at 50 mₑ. A heavier mass is only rough, and the interpolation's noise can make it far too light.", "Coordinates of k are in the reciprocal axes of the conventional cell.", "The remaining notes are on the crystal's structure and ground state.", "The gap in r²SCAN+rVV10 is typically 20 to 30% too narrow, by our tests."], "caution": "Some of these results are doubtful; see the notes after them.", "values": {"electron_mass_mₑ": 6.0, "electron_masses_by_direction_mₑ": {"at 19° from c": 3.5, "along b": 9.1, "at 19° from the normal to the bc plane": 9.7}, "electron_density_of_states_mass_mₑ": 5.3, "effective_density_of_conduction_states_at_300_K_per_cm3": 3.1e+20, "conduction_bottom_at": "zone-boundary point k = (1, 0, 0)", "distance_to_the_next_conduction_band_eV": 0.0, "hole_mass_mₑ": 15, "hole_masses_by_direction_mₑ": {"at 4° from a": 9.2, "along b": 14, "at 4° from the normal to the ab plane": "over 50"}, "hole_density_of_states_mass_mₑ": 11, "effective_density_of_valence_states_at_300_K_per_cm3": 9.4e+20, "valence_top_at": "zone-boundary point k = (0.5, 0.5, 0)", "distance_to_the_next_valence_band_eV": 0.0}, "structure": {"cell": {"a": 11.668, "b": 7.127, "c": 17.417, "beta": 93.21}, "sites": [["Ba", "8f", 0.1671, 0.145, 0.1942], ["C", "8f", 0.0391, 0.2112, 0.9036], ["C", "8f", 0.053, 0.2872, 0.4592], ["C", "8f", 0.0683, 0.2954, 0.5969], ["C", "8f", 0.0968, 0.1764, 0.9742], ["C", "8f", 0.1059, 0.3181, 0.3828], ["C", "8f", 0.1139, 0.3362, 0.5268], ["C", "8f", 0.1356, 0.3398, 0.6707], ["O", "8f", 0.0589, 0.2362, 0.3249], ["O", "8f", 0.1284, 0.2273, 0.7261], ["O", "8f", 0.1931, 0.4204, 0.3825], ["O", "8f", 0.1977, 0.4848, 0.6726], ["N", "8f", 0.0522, 0.2098, 0.0416], ["H", "8f", 0.0771, 0.1765, 0.85], ["H", "8f", 0.1826, 0.1166, 0.9766], ["H", "8f", 0.1971, 0.4015, 0.5243]], "relaxed_in": "r²SCAN+rVV10", "starting_structure": "a measured one from the Crystallography Open Database"}, "ground_state": {"method": "r²SCAN+rVV10", "program": "dft", "energy_above_hull_meV_per_atom": 190, "magnetic_order": "none"}, "notes_on_the_results": {"notes": ["Holes, whose edge lies at the zone-boundary point k = (0.5, 0.5, 0): 9.15 mₑ at 4° from a, 13.7 along b and 57 at 4° from the normal to the ab plane, with a harmonic mean of 15.0. Their density-of-states mass, with all bands and valleys, is 11.2 mₑ. At the edge's own wavevector, the next band lies 0.08 eV lower. Among the states within 0.1 eV of the edge, that vertical distance falls to zero."], "on_the_method": {"known_error": "We have no test on bands as narrow as its electrons' and holes', whose masses depend strongly on the functional, and whose real carriers often hop as small polarons."}}, "run_times": {"this_property": ["r²SCAN+rVV10 single point with band energies, 6 runs (64 atoms, 16 k-points): from 9 s (bands at 12 k-points) to 2.6 min (bands at 320 k-points) on 16 vCPUs (AMD EPYC), summing to 7.2 min.", "BoltzTraP2, band interpolation and Boltzmann transport (64 atoms, 17 bands, 375 irreducible k-points): 10 s on 4 vCPUs (AMD EPYC).", "Together these used 1.9 vCPU-hours."]}}